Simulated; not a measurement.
{"formula": "Ca4Bi2O", "space_group": "P2_1/m", "property": "relaxed structure and formation energy", "method": {"name": "r²SCAN+rVV10", "program": "our DFT code", "known_error": "On compounds with a large volume per atom in our tests, it missed measured formation enthalpies by 0.06 eV per atom and volumes by 1.7% on average. Its competing phases and elements may have used one too. Put on one zero, their energies agreed within 0.13 meV per atom in nine of ten, but about one magnetic run in fifty ended in another state."}, "notes": ["A learned potential took the relaxation's first steps, and DFT finished it. No distortion of lower symmetry was looked for, except any that an order of spins or orbitals brings, so the crystal may be unstable against one.", "The values with spin–orbit coupling rest on a further run, with no atom moved. All the others leave it out. In our tests on six compounds, our DFT code and VASP differed by 0.01 eV per atom on average in the coupling's effect on the formation energy.", "The hull is built from a list of measured and predicted phases of these elements, in the same method. Most of those were relaxed by a learned potential and then loosely by DFT, which in a few left the potential's cell as it was.", "Without spin–orbit coupling, which lowers free atoms of Tl, Pb, Bi and Po, the cohesive energy is too high.", "A label such as Ca1 counts that element's sites, in the structure's order.", "The formation energy is relative to fcc Ca, rhombohedral Bi and O₂ molecules.", "Its two gaps alone don't show whether spin–orbit coupling has inverted the bands.", "Without spin–orbit coupling, the gap in r²SCAN+rVV10 of a compound of Pb, Bi or Po can be far wider than the real one, as it is in PbTe and Bi₂Te₃.", "With spin–orbit coupling a gap in r²SCAN+rVV10 is usually too narrow, unless the bands are inverted, so it needn't be nearer the real one than the gap without."], "caution": "Some of these results are doubtful; see the notes after them.", "values": {"formation_energy_eV_per_atom": -1.66, "energy_above_hull_meV_per_atom": 96, "cohesive_energy_eV_per_atom": 4.06, "band_gap_eV": 0.52, "gap_is_direct": true, "least_direct_gap_eV": 0.52, "density_g_per_cm3": 4.92, "volume_Å3_per_atom": 28.63, "magnetic_order": "none", "formation_energy_with_spin_orbit_eV_per_atom": -1.643, "band_gap_with_spin_orbit_eV": 0.15, "least_direct_gap_with_spin_orbit_eV": 0.15, "dimensions_of_bonding": 3, "is_polar": false, "nearest_neighbours_Å": {"Ca–O": 2.15, "Ca–Bi": 3.11}, "neighbours": {"Ca1": "1 O at 2.22 Å, 5 Bi at 3.22 to 3.64 Å and 2 Ca at 3.49 Å", "Ca2": "1 O at 2.16 Å and 4 Bi (1 at 3.11, 1 at 3.31 and 2 at 3.56 Å)", "Ca3": "1 O at 2.15 Å, 4 Bi at 3.21 to 3.43 Å and 1 Ca at 3.32 Å", "Bi1": "8 Ca at 3.31 to 3.56 Å", "Bi2": "9 Ca at 3.11 to 3.64 Å", "O": "4 Ca (2 at 2.15, 1 at 2.16 and 1 at 2.22 Å) [OCa₄ tetrahedron, angles 101 to 118°]"}, "lowest_mixture_of_other_formulas": [{"formula": "Ca3Bi2", "space_group": "Pnma", "share_of_atoms": 0.714, "formation_energy_eV_per_atom": -1.056, "structure_is_from": "our own calculations"}, {"formula": "CaO", "space_group": "Fm-3m", "share_of_atoms": 0.286, "formation_energy_eV_per_atom": -3.28, "structure_is_from": "the Materials Project"}], "energy_above_that_mixture_meV_per_atom": 31}, "structure": {"cell": {"a": 6.588, "b": 6.947, "c": 9.338, "beta": 110.27}, "sites": [["Ca", "2e", 0.1778, 0.25, 0.0405], ["Ca", "2e", 0.7329, 0.25, 0.6579], ["Ca", "4f", 0.2408, 0.0109, 0.73], ["Bi", "2e", 0.2287, 0.25, 0.4146], ["Bi", "2e", 0.6628, 0.25, 0.9703], ["O", "2e", 0.0762, 0.25, 0.7874]], "relaxed_in": "r²SCAN+rVV10", "before_relaxation": {"source": "a calculated one from the Alexandria database", "space_group": "P2_1/m", "cell": {"a": 6.664, "b": 7.048, "c": 9.441, "beta": 110.34}, "sites": [["Ca", "2e", 0.1784, 0.25, 0.039], ["Ca", "2e", 0.7343, 0.25, 0.66], ["Ca", "4f", 0.2404, 0.0112, 0.7284], ["Bi", "2e", 0.2318, 0.25, 0.4135], ["Bi", "2e", 0.6635, 0.25, 0.9723], ["O", "2e", 0.0776, 0.25, 0.7864]]}}, "notes_on_the_results": {"notes": ["With a gap as narrow as this crystal's, r²SCAN+rVV10 can put the wrong valley lowest, as it does in Ge.", "The crystal lies 96 meV per atom above another structure of this formula, one from the Materials Project in space group I4/mmm. That structure has a formation energy of −1.757 eV per atom and 26.1 Å³ per atom, and is listed with 7 atoms in its primitive cell. On its own mesh of k-points, that structure's gap is 1.2 eV in r²SCAN+rVV10.", "No moments survive from a start with parallel spins.", "The band gap is direct, at Γ."]}, "run_times": {"relaxation_and_ground_state": ["The learned potential PET-MAD, first guess at the structure, which DFT may not use (14 atoms): 17 s on 4 vCPUs (AMD EPYC).", "Our DFT code, r²SCAN+rVV10 single point, 2 runs (14 atoms): 15 s (30 k-points) and 36 s (24 k-points, spin-polarised) on 4 vCPUs (AMD EPYC).", "Our DFT code, r²SCAN+rVV10 single point (14 atoms, 96 k-points): 8 s on 16 vCPUs (AMD EPYC).", "Our DFT code, r²SCAN+rVV10 relaxation (14 atoms, 54 k-points, 5 steps): 14 s on 16 vCPUs (AMD EPYC).", "Our DFT code, r²SCAN+rVV10 single point with band energies, 2 runs (14 atoms, 60 k-points): 7 s (bands at 5 k-points) and 22 s (bands at 120 k-points) on 16 vCPUs (AMD EPYC).", "Our DFT code, r²SCAN+rVV10+SOC single point with band energies, 2 runs (14 atoms, 30 k-points): 31 s (bands at 13 k-points) and 31 s (with a search for the band edges over many further k-points) on 16 vCPUs (AMD EPYC).", "Together these used 35 vCPU-minutes."]}}